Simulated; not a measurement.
{"formula": "Sr2ScCrAsO3", "space_group": "P4/nmm", "property": "phonon-limited electrical resistivity", "method": {"name": "An attempt at harmonic phonons and their coupling to each spin's electrons by linear response in PBEsol, without spin–orbit coupling", "program": "dft", "known_error": "It leaves out magnons and disorder of the spins, and in our tests it gave 0.24 to 0.79 times the measured resistivities of seven magnets that are ordered at 300 K, and Fe's current a polarisation of 21%, against 77% measured in a film (arXiv:2412.20531)."}, "notes": ["It's in PBEsol since we don't run r²SCAN's linear response on magnets.", "The remaining notes are on the crystal's structure and ground state.", "Without a U, r²SCAN can turn an insulating oxide or halide with moments into a metal.", "r²SCAN can give a metal moments that are too large, or that the real one lacks, and can choose the wrong order."], "structure": {"origin_choice": 2, "cell": {"a": 4.063, "c": 16.152}, "sites": [["Sr", "2c", 0.25, 0.25, 0.1967], ["Sr", "2c", 0.25, 0.25, 0.4162], ["Sc", "2c", 0.25, 0.25, 0.6873], ["Cr", "2a", 0.75, 0.25, 0], ["As", "2c", 0.25, 0.25, 0.9049], ["O", "2c", 0.25, 0.25, 0.565], ["O", "4f", 0.75, 0.25, 0.2927]], "relaxed_in": "r²SCAN", "starting_structure": "a calculated one from the Open Quantum Materials Database"}, "values": {"resistivity_300K_microohm_cm": null}, "ground_state": {"method": "r²SCAN", "program": "dft", "energy_above_hull_meV_per_atom": 0, "magnetic_order": "antiferromagnetic"}, "notes_on_the_results": {"notes": ["No value is given. In PBEsol it has an imaginary harmonic phonon, of 4.5i meV at q = (0.33, 0.33, 0) in the reciprocal axes of the cell that is given. In this magnetic order the crystal may distort, or be held by its atoms' own motion, or the functional may be wrong. A mode this small can also come from too few k-points. In that phonon, O has 91% of the atoms' mean square displacement. That displacement is 86% in the plane of a and b and 14% along c. Of the mean square motion between O and its nearest neighbours (Sc), nearly all is across the bonds. The run stops at the first phonon past about 2.5i meV, so any that it hadn't reached may be more strongly imaginary. For the linear response, the crystal was first relaxed again in PBEsol, where its volume is 4.1% smaller. The moments within its atoms' spheres are 27% below the ground state's."]}, "run_times": {"this_property": ["PBEsol single point, 2 runs (16 atoms, spin-polarised): 13 s (32 k-points) and 56 s (324 k-points) on 4 vCPUs (AMD EPYC).", "PBEsol relaxation (16 atoms, 243 k-points, spin-polarised, 7 steps): 43 s on 16 vCPUs (AMD EPYC).", "PBEsol DFPT electron–phonon coupling with its ground state and Boltzmann resistivity, stopped early after an imaginary phonon (16 atoms, 243 k-points, 9-point q-mesh, spin-polarised): 43 min on 60 vCPUs (Intel Xeon).", "Together these used 43 vCPU-hours."]}}